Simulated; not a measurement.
{"formula": "Zn2SnSe4", "space_group": "I-4", "property": "point defect", "of": {"defect": "interstitial Se"}, "method": {"name": "HSE06 supercell at one k-point, with the atoms held where r²SCAN+rVV10 left them after a search in PBEsol, and corrected for its size", "program": "VASP 6.6.1, with our DFT code for the band gap and the permittivities, and pydefect 0.10.1 for the correction"}, "notes": ["Charges from +4 to −2 were calculated, in a supercell of 56 atoms whose images lie 11.2 Å apart. There, at one mean-value k-point, away from Γ, VASP relaxed 23 defect structures with PBEsol, and then, with r²SCAN+rVV10, the best at each charge that the defect held. A relaxation stops, often at its first step in the second functional, once it is predicted to gain under 4 meV more in the first or 8 meV in the second, and that gain is counted. One that runs out of steps may have up to 50 meV left. The size correction (after Kumagai and Oba) uses a static permittivity of 10.3 to 10.5 by axis.", "Only its likeliest places were calculated, so a lower one may have been missed. Only the nearest neighbours are listed, so longer bonds may be left out.", "The remaining notes are on the crystal's structure and ground state.", "The gap in r²SCAN+rVV10 is typically 20 to 30% too narrow, by our tests.", "With spin–orbit coupling a gap in r²SCAN+rVV10 is usually too narrow, so it needn't be nearer the real one than the gap without."], "caution": "Some of these results are doubtful; see the notes after them.", "values": {"host_band_gap_eV": 1.77, "stable_charges": [2, 0], "further_charges_may_be_stable": true, "transition_levels": [{"charges": "+2/0", "above_valence_band_eV": 0.58, "below_conduction_band_eV": 1.19}]}, "structure": {"cell": {"a": 5.586, "c": 11.244}, "sites": [["Zn", "2a", 0, 0, 0], ["Zn", "2c", 0, 0.5, 0.25], ["Sn", "2b", 0, 0, 0.5], ["Se", "8g", 0.2277, 0.2586, 0.8634]], "relaxed_in": "r²SCAN+rVV10", "starting_structure": "a calculated one from the Alexandria database"}, "ground_state": {"method": "r²SCAN+rVV10", "program": "our DFT code", "energy_above_hull_meV_per_atom": 27, "magnetic_order": "none"}, "notes_on_the_results": {"notes": ["VASP then ran HSE06 on six of the defect's structures and on the perfect cell, with the atoms held. Those are the states that were stable in r²SCAN or might become so, and the hybrid hasn't tested any other charge. The valence-band top is the perfect cell's highest level, moved by r²SCAN's step from its k-point to the true top, and the gap of 1.8 eV is HSE06's by our DFT code. These values leave out spin–orbit coupling, which narrows the ground state's gap by 0.11 eV.", "As the Fermi level rises through the gap, the defect's charge goes from +2 to 0. (+2/0) lies 0.58 eV above the valence-band top and 1.19 eV below the conduction-band bottom. It takes more than one electron at once, but there the charge +1 lies 0.08 eV higher, so near that a negative U isn't shown. No negative state was found to be stable in the gap (though the crossing (0/−1) lies only 0.48 eV inside the conduction band).", "Counting from the valence-band top, the study from r²SCAN+rVV10's energies, in the same gap, has (+2/+1) at 0.52 eV; (+1/0) at 0.53 eV.", "At a charge of 0, it has 2 Se at 2.45 to 2.81 Å and 1 Sn at 2.58 Å, and one Se atom has moved 1.3 Å away from it. At a charge of +2, it has 3 Se at 2.51 to 2.58 Å.", "Another form of this crystal is 2 meV per atom lower, so this one may be unstable to a distortion that this supercell can't hold."], "on_the_method": {"known_error": "This sort of defect wasn't checked systematically, but donors' levels deeper than 0.1 eV were 0.3 eV from measured ones on average, and anion vacancies' 0.5 eV."}}, "run_times": {"this_property": ["Our DFT code, r²SCAN single point, 2 runs (7 atoms): 6 s (4×4×4 k-mesh) and 11 s (245 k-points) on 4 vCPUs (AMD EPYC).", "Our DFT code, r²SCAN single point with band energies, 3 runs (7 atoms): from 7 s (4×4×4 k-mesh, bands at 3 k-points) to 11 s (4×4×4 k-mesh, bands at 49 k-points) on 4 vCPUs (AMD EPYC), summing to 26 s.", "Our DFT code, HSE06 single point with band energies (7 atoms, 5×5×5 k-mesh, bands at 2 k-points): 86 s on 16 vCPUs (AMD EPYC).", "Our DFT code, r²SCAN DFPT Γ-point phonons, permittivity and Born charges with their ground state (7 atoms, 128 k-points, further k-points of its own for the field's response): 49 s on 16 vCPUs (AMD EPYC).", "pydefect, finite-size charge corrections, 29 runs: 2 to 3 s each on 4 vCPUs (AMD EPYC), summing to 66 s.", "Its runs, timed or not, include those on the perfect crystal, and the semilocal search for the defect's structures."]}}